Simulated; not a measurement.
{"material": "amorphous SiO₂/largely crystalline HfO₂ with an oxide layer of 75% P and 25% Ge", "family": "dipole layers between amorphous silica and largely crystalline hafnia", "design": {"dopant": "P", "codopant": "Ge", "share": 25}, "added_cations_1e14_per_cm2": {"Ge": 1.81, "P": 5.44}, "method": "Learned potentials made this structure. NEP89 quenched the two films, and PET-MAD relaxed them, and then, with every mass set to 25 u, melted the middle of the stack at 5000 K, held it at 3200 K for 4.5 ps, cooled it to 1400 K in 9 ps and then to 100 K, and relaxed it. r²SCAN at 500 eV (PAW, Γ point, dipole correction) then relaxed it for up to 12 steps, towards 0.12 eV/Å. Atoms tagged 0 stayed where the potentials put them, and those tagged 2 moved as one body. The undoped stacks' and crystalline oxides' values were calculated beforehand in the DFT code, with the same PAW files. A threshold shift is the vacuum step of a blank, which is the same stack with a layer of HfO₂, less this stack's. In trials with P alone, no chain of bonds joined the silica to the hafnia in 3 of 16 cells. The shift of such a cell is that of two separate faces with the oxide between them, and not of a bonded gate stack.", "check_against_measurements": "This method missed its check: for six elements, differences between mean shifts were 0.32 V off, where 0.25 was allowed and predicting no change gives 0.44. That supports a large change's direction, and not its size. The other quantities are unchecked. No measured shift was compared for Ge. No measured shift was compared for P.", "limits": "There is no silicon channel, gate metal or fixed charge, and the layer was put at the interface by hand. The potentials have no explicit long-range electrostatics. PET-MAD's energies favour large dipoles more than r²SCAN's do, so it probably exaggerates differences between layers. The slab's free faces can set its gap. The melt's height is fixed by an assumed volume for each oxide, which the added thickness mostly repeats.", "note": "This is one small glass. Its step scatters from glass to glass by 0.6 to 1.2 V, depending on the layer, so only the mean of many is a prediction. A state's shares are as the DFT code divides it among the atoms, and another division would give other shares.", "zero_of_the_shifts": "The blank only adds HfO₂ to HfO₂, which should shift nothing, yet its vacuum step lies 0.26 ± 0.05 V from that of the stack with no layer, for an unknown cause. So the zero of these shifts is unsure by about that much, and those from the blank were mostly more negative than the measured ones. This layer's mean shift is negative from the blank and positive from the stack with no layer, so the calculation doesn't show which way it moves a threshold.", "threshold_shift_of_all_cells_V": {"mean": -0.185, "standard_error": 0.107, "cells": 119, "mean_from_the_stack_with_no_layer": 0.08}, "r2SCAN": {"vacuum_step_hafnia_less_silica_eV": -0.28, "slab_gap_eV": 4.032, "highest_filled_state_shares": {"Si": 0.0, "O": 0.96, "Hf": 0.04, "P": 0.0, "Ge": 0.0}, "lowest_empty_state_shares": {"Si": 0.01, "O": 0.45, "Hf": 0.52, "P": 0.0, "Ge": 0.01}, "threshold_shift_V": -1.553, "largest_force_left_eV_per_angstrom": 0.065, "dopants": {"Ge": {"effective_coordination_number": 3.86, "oxygen_bond_angstrom": 1.752, "share_of_its_oxygens_on_Si": 0.12, "share_of_its_oxygens_on_Hf": 0.75}, "P": {"effective_coordination_number": 3.88, "oxygen_bond_angstrom": 1.534, "share_of_its_oxygens_on_Si": 0.18, "share_of_its_oxygens_on_Hf": 0.64}}, "Si_O_Si_bridges": 45, "oxygens_on_one_Si": 6, "O_O_bonds": 0}, "structure_from_the_learned_potentials": {"cell_angstrom": [10.5, 10.5, 30.0], "elements": "Si O O O O Si O Si O O O O O O O O Si O O O O Si Si O Si Si Si Si O O O O O O O O O Si O O O Si Si O O O Si O Si Si Si Si O O Si O O O O O O O Si Si O O Si Si O Si O O Hf O O O Hf O O Hf O Hf Hf Hf O O O Hf Hf Hf O O O O O O O O O O O Hf O Hf Hf O O O Hf Hf O Hf O Hf O O O O O Hf Hf O O O O O Hf O O O O Hf Hf O Hf O O O O O O O Hf Hf O P O O O Ge P P O O O O O O Ge O O O O P O O O O P O P", "tags": "111110011001101000000000011101110111111111001001100110110110101100000001212111111121211212121212122122221121111111212222212221112212211122221222111111111111111111111111111", "positions_angstrom": [[1.698, 9.301, 11.115], [6.976, 4.441, 11.774], [8.424, 10.201, 12.924], [1.811, 7.847, 10.435], [4.24, 0.342, 10.344], [8.188, 0.898, 6.808], [1.486, 5.811, 5.159], [4.34, 10.474, 11.93], [0.742, 6.216, 12.141], [5.612, 6.841, 7.155], [10.018, 4.666, 8.418], [8.272, 3.436, 9.731], [9.49, 4.803, 13.273], [2.063, 1.444, 7.779], [8.734, 9.078, 10.451], [3.98, 1.221, 5.83], [5.26, 0.381, 6.401], [0.76, 6.857, 7.474], [5.217, 0.581, 8.001], [10.128, 4.132, 5.912], [8.543, 2.496, 7.134], [6.962, 6.324, 7.954], [1.515, 7.2, 6.068], [6.756, 0.891, 5.996], [4.861, 9.972, 9.11], [1.882, 6.35, 11.017], [9.222, 2.275, 10.372], [7.327, 0.846, 12.397], [9.312, 0.175, 5.833], [4.837, 4.172, 13.06], [8.946, 5.776, 10.838], [3.255, 5.852, 11.714], [3.102, 7.544, 6.282], [0.339, 9.426, 12.013], [5.946, 0.011, 12.174], [3.109, 9.374, 11.945], [6.242, 9.35, 9.697], [10.231, 3.328, 13.107], [1.635, 10.435, 9.974], [10.235, 1.571, 9.306], [6.696, 5.539, 9.369], [6.452, 3.847, 13.174], [1.259, 4.335, 5.872], [4.125, 8.691, 8.416], [1.617, 5.438, 9.741], [7.865, 5.227, 7.088], [2.407, 1.551, 6.148], [9.072, 7.583, 12.68], [9.635, 6.109, 12.267], [0.943, 5.465, 8.295], [9.067, 4.085, 7.167], [7.748, 9.153, 9.145], [6.872, 2.243, 13.205], [0.387, 9.993, 7.698], [9.23, 9.075, 12.012], [9.763, 2.14, 14.035], [1.448, 0.438, 5.452], [8.092, 1.301, 11.029], [3.875, 0.699, 13.361], [7.754, 7.709, 8.387], [10.154, 2.93, 11.537], [8.077, 10.421, 8.153], [7.717, 4.808, 10.399], [3.969, 5.532, 13.113], [0.643, 8.482, 5.515], [5.111, 9.277, 6.076], [0.287, 9.986, 6.075], [4.492, 8.036, 6.96], [2.027, 2.975, 5.415], [0.948, 0.635, 8.699], [1.867, 4.512, 7.375], [1.367, 3.546, 13.447], [8.397, 9.672, 23.303], [8.517, 6.857, 15.751], [4.516, 9.665, 24.789], [8.351, 0.625, 16.075], [0.968, 2.122, 18.658], [8.375, 4.546, 19.34], [0.448, 1.512, 16.849], [4.612, 5.617, 17.233], [2.79, 8.414, 19.215], [4.292, 7.761, 20.628], [0.562, 0.911, 24.4], [4.455, 0.923, 20.6], [7.282, 0.923, 23.02], [8.539, 6.247, 21.203], [10.183, 9.227, 15.887], [5.814, 0.918, 24.413], [7.078, 6.198, 19.646], [3.154, 6.156, 23.309], [0.237, 2.833, 20.372], [1.707, 9.658, 24.827], [5.928, 3.941, 19.578], [4.516, 6.16, 24.79], [3.208, 6.143, 21.205], [1.709, 6.156, 24.827], [8.586, 7.466, 18.926], [6.962, 6.172, 24.841], [1.712, 2.657, 24.826], [0.514, 6.196, 20.316], [4.566, 4.416, 22.825], [0.565, 7.909, 24.404], [4.563, 0.913, 22.828], [0.564, 4.408, 24.403], [9.572, 7.894, 17.111], [4.346, 0.773, 18.677], [4.52, 2.668, 24.782], [6.153, 8.302, 19.816], [7.166, 3.458, 18.035], [9.898, 7.829, 20.601], [0.97, 4.442, 15.701], [4.155, 1.946, 17.146], [6.411, 0.654, 20.442], [9.968, 4.618, 20.577], [9.809, 0.923, 22.816], [2.725, 2.765, 18.203], [9.814, 7.917, 22.82], [4.567, 7.908, 22.831], [9.767, 9.672, 24.774], [5.813, 4.418, 24.415], [8.4, 6.172, 23.308], [4.687, 6.227, 19.06], [7.285, 7.92, 23.023], [6.962, 2.669, 24.835], [6.959, 9.669, 24.832], [8.51, 9.417, 21.018], [4.503, 4.625, 20.769], [5.843, 6.124, 21.22], [2.036, 0.908, 23.012], [9.768, 6.166, 24.782], [8.382, 3.875, 16.477], [8.398, 2.672, 23.304], [3.152, 9.659, 23.31], [3.668, 2.738, 21.119], [10.292, 0.62, 15.321], [3.75, 9.662, 21.207], [9.811, 4.42, 22.819], [2.04, 7.907, 23.019], [7.284, 4.425, 23.024], [2.036, 4.408, 23.014], [0.455, 4.228, 18.157], [9.77, 2.668, 24.776], [5.815, 7.916, 24.418], [3.152, 2.66, 23.305], [8.531, 1.83, 18.36], [2.117, 3.958, 14.734], [4.714, 6.926, 13.527], [3.463, 8.878, 14.508], [2.891, 5.263, 14.343], [7.195, 9.712, 19.923], [1.124, 5.131, 17.162], [3.173, 10.454, 14.562], [6.734, 5.665, 17.416], [6.018, 8.823, 14.618], [2.991, 2.935, 15.339], [7.726, 9.943, 18.174], [1.691, 0.16, 14.464], [0.31, 8.702, 18.716], [7.757, 5.338, 15.847], [0.452, 6.466, 17.02], [2.613, 5.341, 17.326], [1.691, 0.263, 19.216], [1.026, 9.072, 20.94], [1.554, 9.267, 19.508], [4.58, 7.171, 15.969], [5.195, 3.707, 16.971], [3.822, 0.424, 15.834], [6.413, 1.546, 17.307], [4.824, 7.996, 14.696], [6.845, 4.805, 14.429], [7.784, 0.833, 17.448]]}, "structure_after_r2SCAN": {"cell_angstrom": [10.5, 10.5, 30.0], "elements": "Si O O O O Si O Si O O O O O O O O Si O O O O Si Si O Si Si Si Si O O O O O O O O O Si O O O Si Si O O O Si O Si Si Si Si O O Si O O O O O O O Si Si O O Si Si O Si O O Hf O O O Hf O O Hf O Hf Hf Hf O O O Hf Hf Hf O O O O O O O O O O O Hf O Hf Hf O O O Hf Hf O Hf O Hf O O O O O Hf Hf O O O O O Hf O O O O Hf Hf O Hf O O O O O O O Hf Hf O P O O O Ge P P O O O O O O Ge O O O O P O O O O P O P", "tags": "111110011001101000000000011101110111111111001001100110110110101100000001212111111121211212121212122122221121111111212222212221112212211122221222111111111111111111111111111", "positions_angstrom": [[1.672, 9.273, 11.092], [6.918, 4.376, 11.73], [8.399, 10.181, 12.896], [1.742, 7.821, 10.405], [4.229, 0.343, 10.332], [8.188, 0.898, 6.808], [1.486, 5.811, 5.159], [4.313, 10.436, 11.912], [0.691, 6.181, 12.119], [5.612, 6.841, 7.155], [10.018, 4.666, 8.418], [8.241, 3.418, 9.685], [9.429, 4.775, 13.256], [2.063, 1.444, 7.779], [8.737, 9.07, 10.434], [3.98, 1.221, 5.83], [5.26, 0.381, 6.401], [0.76, 6.857, 7.474], [5.217, 0.581, 8.001], [10.128, 4.132, 5.912], [8.543, 2.496, 7.134], [6.962, 6.324, 7.954], [1.515, 7.2, 6.068], [6.756, 0.891, 5.996], [4.861, 9.972, 9.11], [1.837, 6.333, 11.012], [9.184, 2.258, 10.344], [7.292, 0.818, 12.371], [9.312, 0.175, 5.833], [4.766, 4.124, 12.994], [8.89, 5.748, 10.834], [3.214, 5.857, 11.7], [3.102, 7.544, 6.282], [0.32, 9.408, 11.996], [5.916, -0.027, 12.155], [3.11, 9.309, 11.875], [6.242, 9.349, 9.688], [10.168, 3.3, 13.077], [1.628, 10.424, 9.966], [10.22, 1.561, 9.288], [6.671, 5.532, 9.352], [6.378, 3.798, 13.131], [1.259, 4.335, 5.872], [4.125, 8.691, 8.416], [1.614, 5.413, 9.733], [7.865, 5.227, 7.088], [2.407, 1.551, 6.148], [9.04, 7.566, 12.66], [9.586, 6.084, 12.26], [0.943, 5.465, 8.295], [9.067, 4.085, 7.167], [7.747, 9.152, 9.142], [6.815, 2.203, 13.171], [0.387, 9.993, 7.698], [9.214, 9.054, 11.999], [9.694, 2.102, 13.982], [1.448, 0.438, 5.452], [8.053, 1.282, 10.998], [3.799, 0.643, 13.324], [7.754, 7.709, 8.387], [10.101, 2.927, 11.501], [8.077, 10.421, 8.153], [7.675, 4.775, 10.38], [3.92, 5.496, 13.09], [0.643, 8.482, 5.515], [5.111, 9.277, 6.076], [0.287, 9.986, 6.075], [4.492, 8.036, 6.96], [2.027, 2.975, 5.415], [0.948, 0.635, 8.699], [1.867, 4.512, 7.375], [1.308, 3.51, 13.378], [8.241, 9.57, 23.229], [8.444, 6.781, 15.678], [4.36, 9.563, 24.715], [8.249, 0.57, 16.003], [0.872, 2.057, 18.608], [8.307, 4.454, 19.246], [0.36, 1.426, 16.791], [4.514, 5.563, 17.174], [2.649, 8.331, 19.131], [4.159, 7.662, 20.557], [0.407, 0.808, 24.326], [4.315, 0.815, 20.545], [7.126, 0.821, 22.946], [8.402, 6.15, 21.128], [10.076, 9.163, 15.837], [5.658, 0.816, 24.339], [6.962, 6.086, 19.602], [2.998, 6.054, 23.235], [0.147, 2.763, 20.314], [1.552, 9.556, 24.753], [5.887, 3.958, 19.532], [4.361, 6.058, 24.717], [3.075, 6.036, 21.124], [1.553, 6.053, 24.754], [8.463, 7.373, 18.853], [6.806, 6.07, 24.767], [1.556, 2.555, 24.753], [0.384, 6.116, 20.254], [4.411, 4.314, 22.752], [0.409, 7.807, 24.33], [4.407, 0.811, 22.754], [0.408, 4.306, 24.329], [9.462, 7.829, 17.066], [4.231, 0.694, 18.612], [4.364, 2.566, 24.708], [6.013, 8.203, 19.715], [7.076, 3.376, 17.978], [9.768, 7.742, 20.541], [0.875, 4.396, 15.617], [4.048, 1.874, 17.105], [6.27, 0.545, 20.357], [9.854, 4.529, 20.53], [9.654, 0.82, 22.742], [2.625, 2.704, 18.157], [9.658, 7.815, 22.746], [4.411, 7.806, 22.757], [9.611, 9.57, 24.7], [5.657, 4.316, 24.341], [8.244, 6.07, 23.235], [4.533, 6.138, 18.986], [7.129, 7.818, 22.949], [6.807, 2.567, 24.761], [6.803, 9.567, 24.758], [8.362, 9.314, 20.928], [4.373, 4.535, 20.699], [5.691, 6.061, 21.155], [1.88, 0.806, 22.938], [9.612, 6.064, 24.708], [8.279, 3.798, 16.413], [8.242, 2.57, 23.23], [2.997, 9.557, 23.236], [3.55, 2.642, 21.028], [10.192, 0.551, 15.273], [3.612, 9.558, 21.129], [9.655, 4.318, 22.746], [1.884, 7.805, 22.945], [7.128, 4.323, 22.951], [1.88, 4.306, 22.94], [0.364, 4.147, 18.068], [9.614, 2.566, 24.702], [5.66, 7.813, 24.344], [2.996, 2.558, 23.231], [8.414, 1.736, 18.304], [2.039, 3.911, 14.678], [4.679, 6.873, 13.517], [3.361, 8.816, 14.438], [2.834, 5.212, 14.306], [7.058, 9.61, 19.822], [1.027, 5.07, 17.092], [3.074, 10.39, 14.516], [6.631, 5.606, 17.333], [5.908, 8.823, 14.578], [2.901, 2.874, 15.277], [7.608, 9.853, 18.079], [1.597, 0.103, 14.39], [0.176, 8.645, 18.647], [7.666, 5.277, 15.807], [0.349, 6.402, 16.972], [2.518, 5.27, 17.23], [1.568, 0.188, 19.16], [0.896, 8.993, 20.87], [1.425, 9.188, 19.441], [4.49, 7.159, 15.947], [5.086, 3.637, 16.966], [3.708, 0.346, 15.795], [6.304, 1.463, 17.227], [4.737, 7.966, 14.671], [6.751, 4.757, 14.381], [7.67, 0.754, 17.374]]}, "run_times": ["melt and quench of 2 cells with the learned potential PET-MAD, 64 runs (171 atoms): 2,592 to 8,457 s each on 4 vCPUs (AMD EPYC, Intel Xeon).", "r²SCAN relaxation, 127 runs (171 atoms): 116 to 1,870 s each on 16 vCPUs (AMD EPYC, Intel Xeon).", "HSE06 single point, 4 runs (171 atoms): 499 to 594 s each on 16 vCPUs (AMD EPYC)."]}